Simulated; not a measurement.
{"formula": "AgPtAuO4", "space_group": "Imma", "property": "electronic permittivity and Born charges", "method": {"name": "HSE06 perturbation theory, with the ions held, on the structure from r²SCAN", "program": "dft", "known_error": "In our tests of HSE06 on 19 crystals without moments, the electronic permittivity was typically 2% from the measured one, and at worst 35% too low."}, "notes": ["HSE06, or a U, can also open a gap in a crystal that is really a metal, and an insulator's response then doesn't apply to it.", "The indices and the reflectance, at normal incidence, hold well below the gap and above the vibrations, and the polarisability is by Clausius and Mossotti's relation. A single permittivity is a mean over directions, and the single index and the reflectance follow from the mean electronic permittivity. The principal indices are listed lowest first, and the birefringence is their spread.", "Tensors have x along a and y in the plane of a and b, and a Born tensor is that of the atom at its site's listed position, with a row for each direction of the field. An element's sites are numbered in the structure's order.", "The structure's stability wasn't tested in HSE06.", "The remaining notes are on the crystal's structure and ground state.", "The ground state's two gaps alone don't show whether spin–orbit coupling has inverted the bands.", "r²SCAN puts Cu's and Ag's filled d levels too high, so such a compound's gap is typically 0.8 to 1.5 eV too narrow, and can close."], "caution": "Some of these results are doubtful; see the notes after them.", "values": {"electronic_permittivity": 7.62, "refractive_index": 2.76, "principal_refractive_indices": [2.567, 2.843, 2.864], "birefringence": 0.296, "reflectance_below_the_gap": 0.219, "electronic_polarisability_Å3_per_formula_unit": 15.7, "electronic_permittivity_tensor": [[8.08, 0, 0], [0, 8.2, 0], [0, 0, 6.59]], "born_charges_e": [{"site": "Ag", "mean": 1.27, "tensor": [[1.59, 0, 0], [0, 0.81, 0], [0, 0, 1.41]]}, {"site": "Pt", "mean": 2.56, "tensor": [[0.88, 0, 0], [0, 4.6, 0.07], [0, -0.31, 2.2]]}, {"site": "Au", "mean": 2.77, "tensor": [[5.11, 0, 2.58], [0, 1.56, 0], [1.45, 0, 1.62]]}, {"site": "O1", "mean": -1.49, "tensor": [[-2.15, 0, 0], [0, -0.72, -0.73], [0, -0.75, -1.58]]}, {"site": "O2", "mean": -1.81, "tensor": [[-1.64, 0, 0.38], [0, -2.76, 0], [0.32, 0, -1.04]]}]}, "structure": {"cell": {"a": 5.964, "b": 6.206, "c": 10.301}, "sites": [["Ag", "4e", 0, 0.25, 0.6565], ["Pt", "4a", 0, 0, 0], ["Au", "4c", 0.25, 0.25, 0.25], ["O", "8h", 0, 0.0398, 0.1932], ["O", "8i", 0.2155, 0.25, 0.9841]], "relaxed_in": "r²SCAN", "starting_structure": "a calculated one from the Alexandria database"}, "ground_state": {"method": "r²SCAN", "program": "dft", "energy_above_hull_meV_per_atom": 97, "magnetic_order": "none"}, "notes_on_the_results": {"notes": ["The crystal has no gap in r²SCAN, and a separate run found one of 0.86 eV in HSE06. Band gap in HSE06, with spin–orbit coupling: 0.93 eV, against 0.86 eV without it. With it the least direct gap is 1.17 eV.", "Where the gap without exact exchange is narrow or closed, as it is here, HSE06's electronic permittivity can be far off."]}, "run_times": {"this_property": ["HSE06 single point (14 atoms, 48 k-points): 23 s on 16 vCPUs (Intel Xeon).", "HSE06 DFPT permittivity and Born charges with their ground state (14 atoms, 48 k-points, further k-points of its own for the field's response): 5.2 min on 16 vCPUs (Intel Xeon).", "Together these used 89 vCPU-minutes."]}}